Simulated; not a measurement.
{"formula": "Y2AgS", "space_group": "Cmcm", "property": "plasma frequency and Fermi velocity", "method": {"name": "r²SCAN", "program": "The DFT code and BoltzTraP2 26.3.1", "known_error": "In our tests on 28 metals, its plasma frequencies missed the measured ones by 13% in the median and were mostly too high, most of all in the magnets Fe and FeSn, at 1.7 and 2.6 times the measured."}, "notes": ["BoltzTraP2 interpolated the bands from 495 irreducible k-points. The sums over the Fermi surface are at 300 K, without spin–orbit coupling. The plasma frequency is Drude's, unscreened. All electrons are taken to have one mean free path λ, which isn't calculated. Correlations that make electrons heavier are left out."], "structure": {"cell": {"a": 3.964, "b": 23.057, "c": 4.04}, "sites": [["Y", "4c", 0, 0.0751, 0.25], ["Y", "4c", 0, 0.312, 0.25], ["Ag", "4c", 0, 0.4577, 0.25], ["S", "4c", 0, 0.1938, 0.25]], "relaxed_in": "r²SCAN", "starting_structure": "a calculated one from the Alexandria database"}, "values": {"plasma_frequency_eV": 3.31, "rms_fermi_velocity_1e5_m_per_s": 4.39, "resistivity_times_mean_free_path_1e-16_ohm_m2": 21.3, "lowest_plasma_frequency_eV": 1.93, "highest_plasma_frequency_eV": 3.85, "resistivity_times_mean_free_path_along_best_axis_1e-16_ohm_m2": 15.8, "resistivity_times_mean_free_path_along_worst_axis_1e-16_ohm_m2": 51.7}, "ground_state": {"method": "r²SCAN", "program": "dft", "energy_above_hull_meV_per_atom": 4, "magnetic_order": "none"}, "notes_on_the_results": {"notes": ["The plasma frequency is 3.85 eV along a, 3.79 along c and 1.93 along b, with a root mean square of 3.31. On their own k-mesh, these sums have 0.50 states per eV and atom at the Fermi level.", "The resistivity times λ is 15.8 × 10⁻¹⁶ Ω m² along a, 17.2 along c and 51.7 along b, with a harmonic mean of 21.3."]}, "run_times": {"this_property": ["r²SCAN single point with band energies (8 atoms, 240 k-points, bands at 96 k-points): 20 s on 4 vCPUs (AMD EPYC).", "r²SCAN single point with band energies, 4 runs (8 atoms, 240 k-points): from 12 s (bands at 320 k-points) to 15 s (bands at 495 k-points) on 16 vCPUs (AMD EPYC), summing to 52 s.", "BoltzTraP2, band interpolation and Boltzmann transport, 3 runs (8 atoms, 5 bands): from 3 s (96 irreducible k-points) to 4 s (495 irreducible k-points) on 4 vCPUs (Intel Xeon), summing to 10 s.", "Together these used 16 vCPU-minutes."]}}